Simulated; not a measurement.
{"formula": "TiNbIrPt", "space_group": "Pmmm", "property": "Mössbauer parameters", "of": {"nucleus": "193Ir"}, "method": {"name": "r²SCAN", "program": "dft", "known_error": "These runs use's own PAW data, which differ from the ground state's."}, "notes": ["Spin–orbit coupling is left out, which can move the gradients at and beside Ir and Pt. In our tests it moved some heavy elements' by next to nothing, and Bi's in Bi₂Se₃ by over half."], "values": {"sites": {"Ir": {"isomer_shift_mm_per_s": 1.08, "quadrupole_splitting_mm_per_s": 0.29, "Vzz_1e21_V_per_m2": 1.83, "asymmetry": 0.32, "Vzz_axis": "along a"}}}, "structure": {"cell": {"a": 3.873, "b": 3.949, "c": 4.062}, "sites": [["Ti", "1a", 0, 0, 0], ["Nb", "1g", 0, 0.5, 0.5], ["Ir", "1d", 0.5, 0, 0.5], ["Pt", "1f", 0.5, 0.5, 0]], "relaxed_in": "r²SCAN", "starting_structure": "a calculated one from the Alexandria database"}, "ground_state": {"method": "r²SCAN", "program": "dft", "energy_above_hull_meV_per_atom": 84, "magnetic_order": "none"}, "notes_on_the_results": {"notes": ["The parameters are for atoms at rest. Velocities are for the γ ray of 73 keV. The splitting has the sign of eQVzz, for the ground level's tabulated quadrupole moment Q of +751 mb (Stone, IAEA, INDC(NDS)-0833, 2021).", "By Löwdin's projections in the DFT code, Ir's d orbitals hold 7.97 electrons, and dxy + dx²−y² − (dxz + dyz)/2 − dz² is −0.03, with z along the axis of Vzz. These counts move charge from anions to cations, so they compare only between sites with like neighbours, and to about 0.03 electron. A positive imbalance makes Vzz more positive, but uneven p orbitals, which aren't counted, often outweigh it.", "The isomer shift is against Ir metal, from the density at the nucleus by a straight line that is fitted to the measured shifts of 7 sites. So few sites make the known error itself unsure, and five of them are complex ions, which we calculated in salts of our own choice."]}, "run_times": {"this_property": ["r²SCAN single point with electric field gradients (4 atoms, 15,960 k-points): 1.9 min on 4 vCPUs (Intel Xeon).", "r²SCAN single point with electric field gradients on a coarser k-mesh as a check (4 atoms, 6,300 k-points): 45 s on 4 vCPUs (Intel Xeon).", "r²SCAN single point (4 atoms, 3,432 k-points): 39 s on 4 vCPUs (Intel Xeon).", "Together these used 13 vCPU-minutes."]}}